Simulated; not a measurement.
{"formula": "CdSe", "space_group": "P6_3mc", "property": "a dopant's or impurity's charge states, levels and formation energy", "of": {"defect": "interstitial N"}, "series": ["Guests between the atoms in CdSe (P6_3mc)", "N between the atoms in different crystals"], "results": {"r²SCAN+rVV10": {"method": {"name": "r²SCAN+rVV10 supercell at one k-point, searched from several starting structures in PBEsol, corrected for its size, and set against HSE06's band edges, with the energies of the states that are stable or nearly so from a larger supercell of 96 atoms at four k-points", "program": "VASP 6.6.1 for the supercells and the alignment of the band edges, and our DFT code for the host's permittivities, gap in HSE06 and competing phases, with our own scripts for the search, the relaxations and the size correction", "known_error": "As it's run here, against 10 measured levels of interstitials (all in Si or Ge), this method was 0.08 eV off on average, or 7% of the gap (18% at worst), where guessing mid-gap is 27% off. Any that it didn't find in the gap (2) count as at its edge. That passed our mark. The tests of the method as it's run here weren't blind: the calculation, and our rules for which values count, were refined after results on those cases had been seen, though nothing was fitted to them. Formation energies were checked only for 8 interstitial 3d metals in Si, and were 0.43 eV (16%) from measured ones on average, and mostly too low.", "formation_energies": "They are VASP's, all raised by 0.08 eV, which is our DFT code's difference from it on single points at a charge of +1, each with its own elements. That is because VASP's PAW files here are lighter."}, "values": {"host_band_gap_in_HSE06_eV": 1.58, "stable_charges": [1, 0, -1], "transition_levels": [{"charges": "+1/0", "above_valence_band_eV": 0.88, "below_conduction_band_eV": 0.7}, {"charges": "0/-1", "above_valence_band_eV": 1.47, "below_conduction_band_eV": 0.11}], "formation_energy_with_fermi_level_at_valence_band_top_eV": {"+3": 4.51, "+2": 4.0, "+1": 3.77, "0": 4.66, "-1": 6.13}, "formation_energy_with_fermi_level_in_mid_gap_eV": 4.57, "growth_for_these_energies": {"favours_the_defect": "most", "chemical_potentials_from_elements_at_0_K_eV": {"N": -1.03}, "in_equilibrium_with": ["N₂ gas at 1000 K and 1 bar"]}, "unpaired_electrons": {"+1": 2, "0": 1, "-1": 0}, "capture_of_a_carrier": {"check_of_the_relaxation_energy": {"method": "r²SCAN+rVV10 in VASP, on its own structures, corrected for each cell's size", "in_the_first_supercell_at_one_k_point_eV": 0.47, "in_96_atoms_with_four_k_points_eV": 0.5}, "charge_before": 0, "captures": "hole", "zero_phonon_line_eV": 0.88, "relaxation_energy_eV": 0.47, "mean_phonon_energy_meV": null, "huang_rhys_factor": null, "classical_barrier_to_nonradiative_capture_eV": 0.09, "emission_peak_if_radiative_eV": 0.42, "emission_width_at_300_K_eV": null}}, "bader_charges": {"method": "Bader's partition of r²SCAN+rVV10's density in our DFT code, on VASP's structures and spins, in units of e. They are usually much smaller than formal charges.", "by_the_cell's_charge": {"+1": {"guest": -0.95, "nearest_neighbours": [{"element": "Se", "count": 1, "mean_charge": 0.3, "in_the_perfect_crystal": -0.82}]}, "0": {"guest": -1.0, "nearest_neighbours": [{"element": "Cd", "count": 2, "mean_charge": 0.91, "in_the_perfect_crystal": 0.82}, {"element": "Se", "count": 1, "mean_charge": -0.05, "in_the_perfect_crystal": -0.82}]}, "−1": {"guest": -1.23, "nearest_neighbours": [{"element": "Cd", "count": 3, "mean_charge": 0.89, "in_the_perfect_crystal": 0.82}, {"element": "Se", "count": 1, "mean_charge": -0.21, "in_the_perfect_crystal": -0.82}]}}}, "second_code": {"method": "Our DFT code repeated the stable states in r²SCAN+rVV10 as single points on VASP's structures and spins, with its own PAW files and its own energies of the elements. It then searched each for a lower electronic state, with the spin free and the atoms held. The structures, the band edges, any change in a larger supercell and any hydrogen-like estimate are taken from the first calculation, so those aren't checked.", "levels_above_valence_band": {"(+1/0)": {"VASP_eV": 0.88, "dft_eV": 0.89, "difference_as_percent_of_the_gap": 0.2}, "(0/−1)": {"VASP_eV": 1.47, "dft_eV": 1.46, "difference_as_percent_of_the_gap": -1.2}}, "formation_energy_from_the_elements_in_mid_gap": {"VASP_eV": 3.46, "dft_eV": 3.54, "difference_as_percent": 2.3}, "search_by_charge": {"+1": "It found no state more than 0.05 eV lower.", "0": "It found no state more than 0.05 eV lower.", "−1": "It found no state more than 0.05 eV lower."}}, "g0w0": {"method": "Our DFT code ran G₀W₀ from r²SCAN, without spin–orbit coupling, on the host's own cell, with a k-mesh of 4×4×3, and on the defect's closed shells, with the supercell's 48 sites and one k-point. A closed shell's quasiparticle gives the level with the atoms held, and our own code corrects that for the cell's size, taking its charge as a point. VASP's energy of the relaxation that follows is added where an electron leaves, and subtracted where one arrives. A level that takes several electrons at once is the mean of its steps. These levels weren't converged in the cell's size or checked against measurements, and a d or f level can depend strongly on the functional from which G₀W₀ starts.", "host's_gap_eV": 1.81, "levels": {"(0/−1)": {"r²SCAN+rVV10's_level_as_percent_of_HSE06's_gap": 93, "G₀W₀'s_level_above_its_valence_band_eV": 1.7, "as_percent_of_its_gap": 94, "steps": [{"from_charge": -1, "to_charge": 0, "G₀W₀'s_level_with_the_atoms_held_eV": 1.13, "r²SCAN+rVV10's_relaxation_energy_eV": 0.56, "change_in_a_larger_supercell_eV": 0.01}]}}}}, "HSE06": {"method": {"name": "HSE06 supercell at one k-point, with the atoms relaxed from where r²SCAN+rVV10 left them after a search in PBEsol, and corrected for its size, with r²SCAN+rVV10's changes of energy in a larger supercell of 96 atoms at four k-points", "program": "Our DFT code, after the semilocal runs in VASP 6.6.1, with our own scripts for the search, the relaxations and the size correction", "known_error": "As it's run here, against 9 measured levels of interstitials (all in Si or Ge), this method was 0.13 eV off on average, or 12% of the gap (28% at worst), where guessing mid-gap is 26% off. Any that it didn't find in the gap (2) count as at its edge. That missed our pass mark, since it lacked over a fifth of the levels. It gave no value for 1 more. The tests of the method as it's run here weren't blind: the calculation, and our rules for which values count, were refined after results on those cases had been seen, though nothing was fitted to them."}, "values": {"host_band_gap_eV": 1.58, "stable_charges": [1, 0, -1], "transition_levels": [{"charges": "+1/0", "above_valence_band_eV": 0.9, "below_conduction_band_eV": 0.68}, {"charges": "0/-1", "above_valence_band_eV": 1.56, "below_conduction_band_eV": 0.02}], "capture_of_a_carrier": {"check_of_the_relaxation_energy": {"method": "r²SCAN+rVV10 in VASP, on its own structures, corrected for each cell's size", "in_the_first_supercell_at_one_k_point_eV": 0.47, "in_96_atoms_with_four_k_points_eV": 0.5}, "charge_before": 0, "captures": "hole", "zero_phonon_line_eV": 0.9, "relaxation_energy_eV": 0.59, "mean_phonon_energy_meV": 44, "huang_rhys_factor": null, "classical_barrier_to_nonradiative_capture_eV": 0.04, "emission_peak_if_radiative_eV": null, "emission_width_at_300_K_eV": null}}}, "DD-RSH-CAM": {"method": {"name": "DD-RSH-CAM supercell at one k-point, with the atoms relaxed from where r²SCAN+rVV10 left them after a search in PBEsol, and corrected for its size, with r²SCAN+rVV10's changes of energy in a larger supercell of 96 atoms at four k-points", "program": "Our DFT code, after the semilocal runs in VASP 6.6.1, with our own scripts for the search, the relaxations and the size correction", "known_error": "As it's run here, against 9 measured levels of interstitials (all in Si or Ge), this method was 0.23 eV off on average, or 20% of the gap (54% at worst), and mostly too high, where guessing mid-gap is 26% off. Any that it didn't find in the gap (2) count as at its edge. That missed our pass mark, since it lacked over a fifth of the levels. It gave no value for 1 more. The tests of the method as it's run here weren't blind: the calculation, and our rules for which values count, were refined after results on those cases had been seen, though nothing was fitted to them."}, "values": {"host_band_gap_eV": 2.1, "stable_charges": [2, 1, 0, -1], "transition_levels": [{"charges": "+2/+1", "above_valence_band_eV": 0.16, "below_conduction_band_eV": 1.94}, {"charges": "+1/0", "above_valence_band_eV": 1.22, "below_conduction_band_eV": 0.88}, {"charges": "0/-1", "above_valence_band_eV": 2.01, "below_conduction_band_eV": 0.09}], "capture_of_a_carrier": {"check_of_the_relaxation_energy": {"method": "r²SCAN+rVV10 in VASP, on its own structures, corrected for each cell's size", "in_the_first_supercell_at_one_k_point_eV": 0.47, "in_96_atoms_with_four_k_points_eV": 0.5}, "charge_before": 0, "captures": "hole", "zero_phonon_line_eV": 1.22, "relaxation_energy_eV": 0.64, "mean_phonon_energy_meV": 46, "huang_rhys_factor": null, "classical_barrier_to_nonradiative_capture_eV": 0.13, "emission_peak_if_radiative_eV": 0.58, "emission_width_at_300_K_eV": 0.48}}}}, "agreement": "The functionals r²SCAN+rVV10, HSE06 and DD-RSH-CAM agree that this defect can turn positive (a donor level) or negative (an acceptor level), but not on its charges: in r²SCAN+rVV10 and HSE06 it is stable at a charge of +1, 0 and −1; in DD-RSH-CAM at +2, +1, 0 and −1. A level counts here however deep it is, and needn't dope the crystal. Of the levels that can be compared, (0/−1) differs most: r²SCAN+rVV10, HSE06 and DD-RSH-CAM put it 93%, 99% and 96% of the way up their gaps, and differ by 6% of the gap. These results aren't independent: the hybrids start from r²SCAN+rVV10's structures and spins, or from each other's, and try no other charge, and r²SCAN+rVV10 takes HSE06's band edges.", "formation_energy_from_the_elements_in_mid_gap": {"about": "The guest comes from its element at 0 K, and any atom that it replaces returns to its own, so no compound limits their chemical potentials. The Fermi level is in the middle of HSE06's gap, and each method has its own lowest charge there. The elements have r²SCAN's structures and magnetic orders in each method, but for weak moments and moves worth under 0.05 eV, and any change that r²SCAN found in a larger supercell is added in each. Unless it's noted otherwise, the r²SCAN and rev-vdW-DF2 values are VASP's, shifted by our DFT code's difference from it on single points in r²SCAN. The HSE06 value comes from the same code and supercells as its levels, with no dispersion forces. The rev-vdW-DF2 value comes from single points in VASP on r²SCAN's structures and spins, at each charge within 0.5 eV of the lowest in r²SCAN. HSE06's and rev-vdW-DF2's formation energies haven't been checked against measurements.", "r²SCAN+rVV10": {"program": "VASP, shifted towards our DFT code", "charge": 1, "energy_eV": 3.54}, "HSE06": {"program": "our DFT code", "charge": 1, "energy_eV": 3.91, "by_charge_with_fermi_level_at_valence_band_top_eV": {"+1": 3.12, "0": 4.02, "−1": 5.58}}, "rev-vdW-DF2": {"program": "VASP, shifted towards our DFT code", "charge": 1, "energy_eV": 3.55}, "agreement": {"on_the_sign": "they agree", "spread_eV": 0.37, "spread_as_percent_of_the_mean_size": 10}}, "explaining_quantities": {"about": "These are for the first supercell, and the charges that came out stable, except those whose energy is only an estimate. Each functional relaxes from the last one's structure, and stops once it's predicted to gain under 8 meV more (16 in r²SCAN, after its first step), so distances may be a few hundredths of an Å off its own minimum, or still the last one's. One k-point can split bonds that should be equal, by as much as 6% for a soft centre in a narrow gap, and so a splitting of that size doesn't show a real distortion. A guest's move off its site may be false too. Orbitals are Kohn–Sham ones at the supercell's one k-point, which misses the band edges, and count from that functional's own valence-band top with no correction for the cell's charge, so they aren't transition levels. The nearest atoms needn't all be bonded.", "host_band_edges_on_r²SCAN+rVV10's_structure_with_the_mean_potentials_aligned": {"r²SCAN+rVV10": {"valence_band_top_eV": 0.0, "conduction_band_bottom_eV": 1.08}, "HSE06": {"valence_band_top_eV": -0.29, "conduction_band_bottom_eV": 1.3}}, "host_static_permittivity_in_r²SCAN_principal_values": [9.4, 9.4, 9.9], "r²SCAN+rVV10": {"moments_and_shares": "within VASP's atomic spheres", "by_charge": {"+1": {"no_atom_moved_in_this_functional": true, "nearest_atoms_Å": {"Se": [1.75], "Cd": [2.28, 2.28, 3.71]}, "largest_move_of_a_host_atom_Å": 0.87, "the_cell's_moment_μB": 2, "moment_on_the_guest_μB": 0.71, "highest_filled_orbital": {"eV": -0.22, "percent_on_the_guest": 3}, "lowest_empty_orbital": {"eV": 0.8, "percent_on_the_guest": 28}}, "0": {"nearest_atoms_Å": {"Se": [1.83], "Cd": [2.17, 2.21, 3.58]}, "largest_move_of_a_host_atom_Å": 1.0, "the_cell's_moment_μB": 1, "moment_on_the_guest_μB": 0.51, "highest_filled_orbital": {"eV": 0.63, "percent_on_the_guest": 27}, "lowest_empty_orbital": {"eV": 1.66, "percent_on_the_guest": 55}}, "-1": {"no_atom_moved_in_this_functional": true, "nearest_atoms_Å": {"Se": [1.91], "Cd": [2.18, 2.21, 2.31]}, "largest_move_of_a_host_atom_Å": 1.04, "the_cell's_moment_μB": 0, "highest_filled_orbital": {"eV": 0.78, "percent_on_the_guest": 29}, "lowest_empty_orbital": {"eV": 2.16, "percent_on_the_guest": 1}}}}, "HSE06": {"moments_and_shares": "Hirshfeld's and Voronoi's, in our DFT code", "by_charge": {"+1": {"nearest_atoms_Å": {"Se": [1.74], "Cd": [2.29, 2.3, 3.75]}, "largest_move_of_a_host_atom_Å": 0.86, "the_cell's_moment_μB": 2, "moment_on_the_guest_μB": 0.9, "highest_filled_orbital": {"eV": -0.25, "percent_on_the_guest": 2}, "lowest_empty_orbital": {"eV": 1.48, "percent_on_the_guest": 25}}, "0": {"nearest_atoms_Å": {"Se": [1.82], "Cd": [2.18, 2.21, 3.57]}, "largest_move_of_a_host_atom_Å": 0.99, "the_cell's_moment_μB": 1, "moment_on_the_guest_μB": 0.67, "highest_filled_orbital": {"eV": 0.53, "percent_on_the_guest": 23}, "lowest_empty_orbital": {"eV": 2.32, "percent_on_the_guest": 56}}, "-1": {"nearest_atoms_Å": {"Se": [1.9], "Cd": [2.17, 2.21, 2.3]}, "largest_move_of_a_host_atom_Å": 1.06, "the_cell's_moment_μB": 0, "highest_filled_orbital": {"eV": 0.71, "percent_on_the_guest": 26}, "lowest_empty_orbital": {"eV": 2.68, "percent_on_the_guest": 1}}}}, "DD-RSH-CAM": {"moments_and_shares": "Hirshfeld's and Voronoi's, in our DFT code", "by_charge": {"+2": {"nearest_atoms_Å": {"Se": [1.83, 1.85], "Cd": [2.27, 3.28]}, "largest_move_of_a_host_atom_Å": 1.16, "the_cell's_moment_μB": 1, "moment_on_the_guest_μB": 0.61, "highest_filled_orbital": {"eV": -0.25, "percent_on_the_guest": 2}, "lowest_empty_orbital": {"eV": 2.17, "percent_on_the_guest": 48}}, "+1": {"nearest_atoms_Å": {"Se": [1.72], "Cd": [2.32, 2.33, 3.76]}, "largest_move_of_a_host_atom_Å": 0.83, "the_cell's_moment_μB": 2, "moment_on_the_guest_μB": 1.0, "highest_filled_orbital": {"eV": -0.26, "percent_on_the_guest": 1}, "lowest_empty_orbital": {"eV": 2.15, "percent_on_the_guest": 26}}, "0": {"nearest_atoms_Å": {"Se": [1.82], "Cd": [2.18, 2.21, 3.57]}, "largest_move_of_a_host_atom_Å": 0.98, "the_cell's_moment_μB": 1, "moment_on_the_guest_μB": 0.75, "highest_filled_orbital": {"eV": 0.59, "percent_on_the_guest": 22}, "lowest_empty_orbital": {"eV": 3.14, "percent_on_the_guest": 49}}, "-1": {"nearest_atoms_Å": {"Se": [1.89], "Cd": [2.17, 2.21, 2.3]}, "largest_move_of_a_host_atom_Å": 1.05, "the_cell's_moment_μB": 0, "highest_filled_orbital": {"eV": 0.78, "percent_on_the_guest": 25}, "lowest_empty_orbital": {"eV": 3.21, "percent_on_the_guest": 1}}}}}, "structure": {"host": {"relaxed_in": "r²SCAN+rVV10", "relaxed_by": "our DFT code", "cell": {"a": 4.316, "c": 7.043}, "sites": [["Cd", "2b", "1/3", "2/3", 0], ["Se", "2b", "1/3", "2/3", 0.3757]], "starting_structure": "a measured one from the Crystallography Open Database"}, "defect_in_r²SCAN+rVV10": {"supercell_vectors_Å": [[8.633, 0.0, -7.043], [-4.316, 7.476, -7.043], [4.316, 7.476, 7.043]], "the_16_nearest_atoms_from_the_guest_by_charge_Å": {"+1": [["Se", 1.15, 0.74, -1.1], ["Cd", -1.69, 1.47, 0.45], ["Cd", 0.44, -2.19, 0.46], ["Cd", 3.19, 1.84, 0.5], ["Se", -1.52, 1.63, 3.05], ["Se", 0.66, -2.15, 3.06], ["Se", -3.75, 0.28, -0.6], ["Se", -1.63, -3.42, -0.54], ["Cd", 0.62, 0.36, -3.84], ["Cd", 0.63, 0.36, 3.85], ["Se", 2.65, -3.29, -0.54], ["Se", -1.56, 3.95, -0.5], ["Cd", -3.79, -2.19, 0.34], ["Se", 2.81, 1.63, 3.03], ["Se", 0.63, -2.2, -4.14], ["Se", -1.59, 1.66, -4.14]], "0": [["Se", -1.54, -0.39, -0.89], ["Cd", 1.42, -1.57, 0.48], ["Cd", -0.34, 2.13, 0.49], ["Cd", -0.75, -0.59, -3.45], ["Cd", -3.06, -2.06, 0.48], ["Se", -0.69, 1.96, 3.1], ["Se", 3.68, -0.52, -0.44], ["Se", 1.71, 3.34, -0.55], ["Se", 1.47, -1.84, 3.11], ["Cd", -0.67, -0.54, 3.92], ["Se", -2.65, 3.21, -0.38], ["Cd", 3.75, 1.97, 0.41], ["Se", 1.47, -4.09, -0.43], ["Se", -0.67, 1.98, -4.03], ["Se", -2.85, -1.81, 3.07], ["Se", 1.49, -1.8, -3.97]], "-1": [["Se", -0.45, -1.33, -1.3], ["Cd", 2.06, 0.69, -0.18], ["Cd", -2.01, 0.92, -0.05], ["Cd", 0.05, -0.61, 2.23], ["Se", -2.24, 0.69, 2.57], ["Se", 2.37, 0.65, 2.48], ["Cd", 0.13, -3.65, -0.25], ["Cd", 0.16, -0.68, -3.75], ["Se", 0.1, -3.25, 2.34], ["Se", 2.23, 3.13, -1.17], ["Se", -2.13, 3.27, -1.16], ["Se", -4.12, -0.52, -1.07], ["Cd", 0.09, 4.36, -0.25], ["Se", 4.22, -0.61, -1.04], ["Se", 0.12, 4.38, 2.41], ["Cd", -2.04, 3.19, 3.34]]}}}, "notes": {"on all the methods": ["Charges from +3 to −3 were calculated, in a supercell of 48 atoms whose images lie 11.1 Å apart. There, at one mean-value k-point, away from Γ, VASP relaxed 102 defect structures with PBEsol, and then, with r²SCAN+rVV10, the best at each charge that the defect held. A relaxation stops, often at its first step in the second functional, once it is predicted to gain under 4 meV more in the first or 8 meV in the second (16 after its first step), and that gain is counted. One that runs out of steps may have up to 50 meV left. The size correction (after Kumagai and Oba) uses a static permittivity of 9.4 to 10.0 by axis. Of the structures in PBEsol, 48 began from random places, at charges of +2, +1, 0 and −1. Where PBEsol left other forms near the best there, the lowest few were relaxed in r²SCAN+rVV10 too. Last, 13 in PBEsol began from the best structure of a nearby charge. That stage found no clearly lower state that is counted. Since the first supercell's size can decide between close structures, one more of them, at a charge of 0, was relaxed in r²SCAN+rVV10 in a larger one too. No clearly lower state came of that.", "Only its likeliest places and some random ones were calculated, so a lower one may have been missed.", "A guest that takes a host atom's site, and leaves that atom between the others, can count as this defect too, but the search often misses such forms. The values aren't compared with those of the two as separate defects, which may cost less.", "Only the nearest neighbours are listed, so longer bonds may be left out.", "Every value leaves out spin–orbit coupling, which in r²SCAN+rVV10 narrows the host's gap by 0.12 eV (11%).", "The host was relaxed with its symmetry kept. On a coarser k-mesh that both codes took, VASP's gap with the supercell's PAW files differs from our DFT code's in HSE06 by −0.005 eV (−0.3%), and in DD-RSH-CAM by +0.011 eV (+0.5%).", "DD-RSH-CAM's share of exact exchange comes from the electronic permittivity in r²SCAN, and wasn't made self-consistent. Fitted to the screening in the random-phase approximation on r²SCAN's bands, its inverse range is 1.19 Å⁻¹.", "The search can still miss a lower structure. In 91 settled defects of a random sample, twelve further random starting structures at each charge that they held lowered the least energy at some Fermi level by over 0.1 eV in 11, in r²SCAN's first supercell. The median of those falls was 0.4 eV (17% of the gap), and the largest 1.9 eV. Counting unstable charges too, 27 of 424 states fell by over 0.1 eV. This record's values include no such further random structures.", "To scale any error here, 0.1 eV is 6.3% of this crystal's gap in HSE06. The tests and other runs of ours that the methods' notes cite mostly used earlier builds of the programs."], "on r²SCAN+rVV10": ["Aligned by the mean electrostatic potential, HSE06's valence-band top lies 0.29 eV below r²SCAN+rVV10's, and its conduction-band bottom 0.22 eV above r²SCAN+rVV10's, whose gap is 1.08 eV with the supercell's settings. Unless it is said below, a deep level stays put while those edges move, so its depth changes by that edge's shift.", "With r²SCAN+rVV10, VASP also relaxed the states that are stable or nearly so in a larger supercell, of 96 atoms whose images lie 14.1 Å apart, and corrected them likewise. That changed their energies by +0.01 eV at +2, −0.02 eV at +1, −0.02 eV at 0 and −0.02 eV at −1. In that cell they and the perfect crystal were last relaxed with four k-points in place of one, which by itself changed their energies by up to 0.01 eV. The results include those changes, while the structures and the relaxation that follows a capture are the first cell's. Any other charge takes the change of the nearest one that was repeated. Counting from the valence-band top, the first cell alone gave (+1/0) at 0.89 eV; (0/−1) at 1.47 eV.", "At a charge of −1, it has 1 Se at 1.91 Å and 3 Cd at 2.18 to 2.31 Å, and one Cd atom has moved 1.0 Å towards it. At a charge of 0, with one unpaired electron and 75% of the atoms' spin on one N, it has 1 Se at 1.83 Å and 2 Cd at 2.17 to 2.21 Å, and one Se atom has moved 1.0 Å away from it. At a charge of +1, with two unpaired electrons and 82% of the atoms' spin on one N and one Se, it has 1 Se at 1.75 Å, and one Se atom has moved 0.9 Å away from it.", "At a charge of +3 it or the atoms near it can rearrange, but the best such structure that was found misses being stable by 0.73 eV where it comes nearest: it has 2 Se at 1.81 Å, and one Se atom has moved 1.2 Å towards it.", "From its element at 0 K, whatever else that would form, it costs 1.03 eV less.", "At a charge of 0 the defect can capture a hole from the valence-band top, which frees 0.88 eV. The atoms then move, by 8.1 amu^½ Å in mass-weighted distance, and give 0.47 eV to phonons, so the emission peaks at 0.42 eV. Of that relaxation, 0.08 eV is the correction for the cell's size, mostly for the ions' polarisation beyond it. The motion and its forces are only those within the cell. The two states' parabolas cross 0.09 eV up, which is the classical barrier to capture without light. Any error in HSE06's gap passes into these energies. With the atoms held, the captured hole's level lies near its band as the supercell's own run has that, which needn't be at the edge from which these energies count. So it may be mixed with that band's states, which would weaken the forces, and the phonons' energy, the Huang–Rhys factor and any emission's width aren't settled. In our tests of an earlier version of this method in GaN, emission peaks were 0.15 to 0.9 eV too low, or 4 to 26% of its gap.", "With the Fermi level at the valence-band top, the formation energy is 9.04 eV at a charge of −2 and 11.24 eV at −3. By these runs those charges are never stable, and in a larger cell the defect may not keep them.", "N₂ is taken as no richer than at 1000 K and 1 bar, and all else is at 0 K.", "The level (0/−1) lies inside r²SCAN's own conduction band, and would leave the gap if it moved with that edge to HSE06's. The level (0/−1) lies so near the conduction-band bottom that the charge −1 may not be stable.", "The chemical potentials rest on energies at 0 K in r²SCAN+rVV10, by our DFT code, of the elements, the host and any competing phases, each relaxed within its symmetry and searched for lower magnetic states in small cells. Those phases were picked from lists of known and predicted crystals by earlier calculations and learned potentials' estimates, so one may have been missed. Unmeasured cells that seem to be only the host with a little of the guest weren't counted."], "on HSE06": ["Our DFT code then relaxed the perfect cell and seven of the defect's structures in HSE06, on the same lattice but without dispersion forces. The perfect cell's atoms hardly moved. The valence-band top and the gap of 1.58 eV are HSE06's by our DFT code for the crystal's own cell, whose atoms were relaxed likewise, but on a k-mesh and with its symmetry kept. That hardly changed the gap.", "At each structure's end our DFT code searched for a lower electronic state, with the net spin free. The atoms were held in that search, so it can miss a state that is lower only once they have moved. For the states that count it found none more than 0.03 eV lower.", "With r²SCAN+rVV10, VASP also relaxed the states that are stable or nearly so in a larger supercell, of 96 atoms whose images lie 14.1 Å apart, and corrected them likewise. That changed their energies by +0.01 eV at +2, −0.02 eV at +1, −0.02 eV at 0 and −0.02 eV at −1. In that cell they and the perfect crystal were last relaxed with four k-points in place of one, which by itself changed their energies by up to 0.01 eV. HSE06 wasn't run in that cell, and its energies at those charges are given the same changes. Any other charge takes the change of the nearest one that was repeated.", "As the Fermi level rises through the gap, the defect's charge goes from +1 to 0, then −1. (+1/0) lies 0.90 eV above the valence-band top and 0.68 eV below the conduction-band bottom. (0/−1) lies 1.56 eV above the valence-band top and 0.02 eV below the conduction-band bottom.", "Counting from the valence-band top, the study from r²SCAN+rVV10's energies, in the same gap, has (+1/0) at 0.88 eV; (0/−1) at 1.47 eV.", "At a charge of −1, it has 1 Se at 1.90 Å and 3 Cd at 2.17 to 2.30 Å, and one Cd atom has moved 1.1 Å towards it. At a charge of 0, with one unpaired electron and 67% of the atoms' spin on one N, it has 1 Se at 1.82 Å and 2 Cd at 2.18 to 2.21 Å, and one Se atom has moved 1.0 Å away from it. At a charge of +1, with two unpaired electrons and 81% of the atoms' spin on one N and one Se, it has 1 Se at 1.74 Å, and one Se atom has moved 0.9 Å away from it.", "At a charge of +3 it can rearrange, but the best such structure that was found misses being stable by 0.70 eV where it comes nearest: it has 2 Se at 1.78 Å, and one Se atom has moved 1.2 Å towards it.", "The defect's own relaxation in HSE06 gained 0.07 eV at +3, 0.01 eV at +2, 0.03 eV at +1, 0.01 eV at 0, 0.02 eV at −1, 0.03 eV at −2 and 0.02 eV at −3.", "At a charge of 0 the defect can capture a hole from the valence-band top, which frees 0.90 eV. The atoms then move, by 7.9 amu^½ Å in mass-weighted distance, and give 0.59 eV to phonons, so the emission peaks at 0.32 eV. Of that relaxation, 0.10 eV is the correction for the cell's size, mostly for the ions' polarisation beyond it. The motion and its forces are only those within the cell. By the forces that set off that motion, the phonons' mean energy is 44 meV. That makes the band 0.38 eV wide at half its height in the cold, and 0.46 eV at 300 K. The two states' parabolas cross 0.04 eV up, which is the classical barrier to capture without light. Any error in HSE06's gap passes into these energies. Stiff modes rule the phonons' mean energy, and far softer ones the atoms' motion, so that Huang–Rhys factor can't be trusted. By these energies so much of what the capture frees goes to phonons that it would hardly give light, so its peak and width are only for information. This hybrid's light, as it's calculated here, wasn't checked against measurement.", "The level (0/−1) lies so near the conduction-band bottom that the charge −1 may not be stable.", "The search can miss holes that are trapped on separate anions, and the hybrid was given a further start for them only where its notes say so, on one choice of atoms. So a state with several holes may lie lower than any here, by some tenths of an eV or more, which would move or add levels on the valence band's side."], "on DD-RSH-CAM": ["Our DFT code then relaxed the perfect cell and seven of the defect's structures in DD-RSH-CAM, on the same lattice but without dispersion forces. The perfect cell's atoms hardly moved. The valence-band top and the gap of 2.10 eV are DD-RSH-CAM's by our DFT code for the crystal's own cell, whose atoms were relaxed likewise, but on a k-mesh and with its symmetry kept. That hardly changed the gap. DD-RSH-CAM's share of exact exchange falls from 100% at short range to 16% at long range, which is the inverse of the crystal's electronic permittivity, and is half way between at 0.4 Å.", "At each structure's end our DFT code searched for a lower electronic state, with the net spin free. The atoms were held in that search, so it can miss a state that is lower only once they have moved. For the states that count it found none more than 0.03 eV lower.", "With r²SCAN+rVV10, VASP also relaxed the states that are stable or nearly so in a larger supercell, of 96 atoms whose images lie 14.1 Å apart, and corrected them likewise. That changed their energies by +0.01 eV at +2, −0.02 eV at +1, −0.02 eV at 0 and −0.02 eV at −1. In that cell they and the perfect crystal were last relaxed with four k-points in place of one, which by itself changed their energies by up to 0.01 eV. DD-RSH-CAM wasn't run in that cell, and its energies at those charges are given the same changes. Any other charge takes the change of the nearest one that was repeated.", "As the Fermi level rises through the gap, the defect's charge goes from +2 to +1, then 0, then −1. (+2/+1) lies 0.16 eV above the valence-band top and 1.94 eV below the conduction-band bottom. (+1/0) lies 1.22 eV above the valence-band top and 0.88 eV below the conduction-band bottom. (0/−1) lies 2.01 eV above the valence-band top and 0.09 eV below the conduction-band bottom.", "Counting from the valence-band top, the study from r²SCAN+rVV10's energies, in HSE06's gap of 1.6 eV, has (+1/0) at 0.88 eV; (0/−1) at 1.47 eV. That puts (+1/0) 0.70 eV and (0/−1) 0.11 eV below HSE06's conduction-band bottom.", "At a charge of −1, it has 1 Se at 1.89 Å and 3 Cd at 2.17 to 2.30 Å, and one Cd atom has moved 1.1 Å towards it. At a charge of 0, with one unpaired electron and 74% of the atoms' spin on one N, it has 1 Se at 1.82 Å and 2 Cd at 2.18 to 2.21 Å, and one Se atom has moved 1.0 Å away from it. At a charge of +1, with two unpaired electrons and 84% of the atoms' spin on one N and one Se, it has 1 Se at 1.72 Å, and one Se atom has moved 0.8 Å away from it. At a charge of +2, with one unpaired electron and 61% of the atoms' spin on one N, it has 2 Se at 1.84 Å, and one Se atom has moved 1.2 Å towards it.", "The defect's own relaxation in DD-RSH-CAM gained 0.10 eV at +3, 0.02 eV at +2, 0.04 eV at +1, 0.02 eV at 0, 0.03 eV at −1, 0.05 eV at −2 and 0.02 eV at −3.", "At a charge of 0 the defect can capture a hole from the valence-band top, which frees 1.22 eV. The atoms then move, by 8.3 amu^½ Å in mass-weighted distance, and give 0.64 eV to phonons, so the emission peaks at 0.58 eV. Of that relaxation, 0.11 eV is the correction for the cell's size, mostly for the ions' polarisation beyond it. The motion and its forces are only those within the cell. By the forces that set off that motion, the phonons' mean energy is 46 meV. That makes the band 0.40 eV wide at half its height in the cold, and 0.48 eV at 300 K. The two states' parabolas cross 0.13 eV up, which is the classical barrier to capture without light. Any error in DD-RSH-CAM's gap passes into these energies. Stiff modes rule the phonons' mean energy, and far softer ones the atoms' motion, so that Huang–Rhys factor can't be trusted. This hybrid's light, as it's calculated here, wasn't checked against measurement.", "That near the valence-band top, and at so high a charge, (+2/+1) may not lie in the gap at all, given the error of the correction for the cell's size.", "The level (0/−1) lies so near the conduction-band bottom that the charge −1 may not be stable.", "The search can miss holes that are trapped on separate anions, and the hybrid was given a further start for them only where its notes say so, on one choice of atoms. So a state with several holes may lie lower than any here, by some tenths of an eV or more, which would move or add levels on the valence band's side."]}, "run_times": ["HSE06 single point, with a search for lower states, in our DFT code, 2 runs (48 to 49 atoms): 442 to 612 s each on 8 vCPUs (AMD EPYC).", "HSE06 relaxation, with a search for lower states, in our DFT code, 9 runs (48 to 49 atoms): 335 to 4,155 s each on 8 vCPUs (AMD EPYC, Intel Xeon).", "HSE06 band edges of the host in our DFT code (4 atoms): 11 s on 16 vCPUs (AMD EPYC).", "HSE06 relaxation of the host's own cell in our DFT code (4 atoms): 55 s on 8 vCPUs (Intel Xeon).", "DD-RSH-CAM single point, with a search for lower states, in our DFT code, 2 runs (48 to 49 atoms): 854 s each on 8 vCPUs (AMD EPYC, Intel Xeon).", "DD-RSH-CAM relaxation, with a search for lower states, in our DFT code, 9 runs (48 to 49 atoms): 802 to 3,527 s each on 8 vCPUs (AMD EPYC, Intel Xeon).", "DD-RSH-CAM band edges of the host in our DFT code (4 atoms): 18 s on 16 vCPUs (AMD EPYC).", "DD-RSH-CAM relaxation of the host's own cell in our DFT code (4 atoms): 51 s on 8 vCPUs (Intel Xeon).", "HSE06 single point of a reference in our DFT code (2 atoms): 8 s on 8 vCPUs (AMD EPYC).", "r²SCAN+rVV10 single point, with a search for lower states, in our DFT code, 4 runs (48 to 49 atoms): 58 to 499 s each on 8 vCPUs (AMD EPYC, Intel Xeon).", "r²SCAN+rVV10 single point of a reference in our DFT code (2 atoms): 3 s on 8 vCPUs (AMD EPYC).", "G₀W₀ of the host in our DFT code (4 atoms): 25 s on 16 vCPUs (Intel Xeon).", "G₀W₀ of a doped supercell in our DFT code (49 atoms): 176 s on 16 vCPUs (Intel Xeon)."]}